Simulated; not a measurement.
{"formula": "MgTa2Co3Sb3", "space_group": "Cc", "property": "spin–orbit splittings at the band edges", "method": {"name": "r²SCAN with spin–orbit coupling", "program": "dft", "known_error": "In our tests on 11 semiconductors with no atom heavier than tellurium, r²SCAN's split-off energies were typically 5% under the measured ones (in Carrier and Wei, arXiv:cond-mat/0403409), while its gaps are usually too narrow, and its spin splittings have had only one test against measurement (Sakano et al., arXiv:1205.3005)."}, "notes": ["The bands, and so the gap, were made self-consistent with spin–orbit coupling, with no atom moved.", "Coordinates of k are in the reciprocal axes of the conventional cell."], "caution": "The crystal's structure or ground state is in some doubt; see the notes after the results.", "structure": {"cell": {"a": 7.267, "b": 12.586, "c": 7.262, "beta": 109.48}, "sites": [["Mg", "4a", 0, 0.0851, 0], ["Ta", "4a", 0.001, 0.2512, 0.5054], ["Ta", "4a", 0.0058, 0.4168, 0.0053], ["Co", "4a", 0.3641, 0.4066, 0.1145], ["Co", "4a", 0.3718, 0.2408, 0.636], ["Co", "4a", 0.3954, 0.0833, 0.1363], ["Sb", "4a", 0.2443, 0.0793, 0.755], ["Sb", "4a", 0.2505, 0.2476, 0.2565], ["Sb", "4a", 0.262, 0.4188, 0.7498]], "relaxed_in": "r²SCAN", "starting_structure": "a calculated one from the Open Quantum Materials Database"}, "values": {"r²SCAN_gap_without_the_coupling_eV": 1.16, "r²SCAN_gap_with_the_coupling_eV": 1.13, "valence_top_at": "near k = (0.56, 0.17, −0.04)", "conduction_bottom_at": "near k = (0.06, 1, −0.04)", "valence_spin_splitting_meV": 18, "conduction_spin_splitting_meV": 1, "conduction_spin_splitting_coefficient_α_eV_Å": 0.07}, "ground_state": {"method": "r²SCAN", "program": "dft", "energy_above_hull_meV_per_atom": 0, "magnetic_order": "none"}, "notes_on_the_results": {"notes": ["Without the coupling, neither edge is a threefold level that lies clear of the other bands, so no split-off energy is given.", "Spins at the valence edge: the band's two branches lie 18 meV apart. The edge lies 0.174 Å⁻¹ from the zone-boundary point k = (0.5, 0.5, 0), where time reversal makes them meet, and 17 meV higher than the band there. The mean of the two branches is higher at the edge too, and without the coupling the edge already lies 0.19 Å⁻¹ from that point. So it has been moved by something besides the splitting, and no linear coefficient describes it. Close to that point the band's branches part by 2αk, with α of 0.12 eV Å roughly along [1 1 3] and under 0.05 across it, which doesn't count as the edge's.", "Spins at the conduction edge: the band's two branches lie 1.4 meV apart. The edge lies 0.053 Å⁻¹ from the zone-boundary point k = (0, 1, 0), where time reversal makes them meet, and under 1 meV lower than the band there. Near that point they part by 2αk, with a linear coefficient α of 0.07 eV Å along [0 1 0], under 0.05 roughly along [1 0 3], and next to nothing at right angles to both. The edge was found in a direction in which α is under 0.05 eV Å. The spins turn the opposite way to k as k goes round the point, in Dresselhaus's pattern. Their component along any one axis makes up at most 80% of their squared length, with each direction of k weighted by its splitting squared. Rashba's pattern makes up 13% of the spins' squared length, with the same weights.", "The remaining notes are on the crystal's structure and ground state.", "Without spin–orbit coupling, a narrow gap in r²SCAN of a compound of Sb, Te, Hg or Tl can be too wide as well as too narrow."]}, "run_times": {"this_property": ["r²SCAN+SOC single point with band energies (18 atoms, 36 k-points, with a search for the band edges over many further k-points): 2.0 min on 16 vCPUs (AMD EPYC)."]}}